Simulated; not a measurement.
{"formula": "SrSc2O4", "space_group": "Fd-3m", "property": "band gap under pressure", "method": {"name": "r²SCAN, from cells of slightly less and more volume with the shape and atoms relaxed, at 0 K", "program": "dft", "known_error": "In our tests of r²SCAN on nine mostly stiff crystals without moments, the gap's dE/d ln V was on average 1.0 eV from the measured one and its dE/dP 7 meV per GPa, though a soft crystal's error per GPa can be many times that."}, "notes": ["The remaining notes are on the crystal's structure and ground state.", "The gap in r²SCAN is typically 20 to 30% too narrow, by our tests."], "caution": "The crystal's structure or ground state is in some doubt; see the notes after the results.", "values": {"gap_slope_with_pressure_meV_per_GPa": 8.3, "gap_slope_with_log_volume_eV": -1.15, "least_direct_gap_slope_with_log_volume_eV": -2.39, "hydrostatic_bulk_modulus_GPa": 138}, "structure": {"origin_choice": 2, "cell": {"a": 9.255}, "sites": [["Sr", "8a", 0.125, 0.125, 0.125], ["Sc", "16d", 0.5, 0.5, 0.5], ["O", "32e", 0.2701, 0.2701, 0.2701]], "relaxed_in": "r²SCAN", "starting_structure": "a calculated one from the Materials Project"}, "ground_state": {"method": "r²SCAN", "program": "dft", "energy_above_hull_meV_per_atom": 63, "band_gap_eV": 4.07, "magnetic_order": "none"}, "notes_on_the_results": {"notes": ["With 2% less and more volume (steps of 0.02 in ln V), and the shape and atoms relaxed, the pressure changes by +2.88 and −2.65 GPa, which is a bulk modulus of 138 GPa.", "The r²SCAN gap changes by +22 meV when squeezed and by −24 meV when stretched, so dE/d ln V is −1.15 eV and dE/dP is 8.3 meV per GPa.", "The least direct gap changes by +47 meV when squeezed and by −48 meV when stretched, so its dE/d ln V is −2.39 eV and its dE/dP is 17.2 meV per GPa.", "The remaining notes are on the crystal's structure and ground state.", "The crystal lies 63 meV per atom above another structure of this formula, one from the Materials Project in space group Pnma."]}, "run_times": {"this_property": ["r²SCAN relaxation in a fixed cell, 3 runs (14 atoms, 6×6×6 k-mesh): from 12 s (1 step) to 15 s (3 steps) on 4 vCPUs (AMD EPYC), summing to 41 s.", "r²SCAN single point with band energies, 3 runs (14 atoms, 4×4×4 k-mesh, bands at 22 k-points): 8 to 10 s each on 4 vCPUs (AMD EPYC), summing to 27 s.", "Together these used 4.5 vCPU-minutes."]}}